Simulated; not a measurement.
{"formula": "Sr4Ta2O9", "space_group": "P6_3/m", "property": "band gap under pressure", "method": {"name": "r²SCAN, from cells of slightly less and more volume with the shape and atoms relaxed, at 0 K", "program": "dft", "known_error": "In our tests of r²SCAN on nine mostly stiff crystals without moments, the gap's dE/d ln V was on average 1.0 eV from the measured one and its dE/dP 7 meV per GPa, though a soft crystal's error per GPa can be many times that."}, "notes": ["The slopes leave out spin–orbit coupling, which can change them.", "The remaining notes are on the crystal's structure and ground state.", "In a wide-gap oxide of Ti, V, Nb, Ta, Mo or W, the gap in r²SCAN is typically 0 to 15% below the measured edge of absorption, by our tests."], "caution": "Some of these results are doubtful; see the notes after them.", "structure": {"cell": {"a": 5.885, "c": 15.69}, "sites": [["Sr", "2a", 0, 0, 0.25], ["Sr", "2b", 0, 0, 0], ["Sr", "4f", "1/3", "2/3", 0.1375], ["Ta", "4f", "1/3", "2/3", 0.6548], ["O", "6h", 0.4495, 0.04, 0.25], ["O", "12i", 0.0823, 0.3506, 0.6029]], "relaxed_in": "r²SCAN", "starting_structure": "a calculated one from the Alexandria database"}, "values": {"gap_slope_with_pressure_meV_per_GPa": null, "gap_slope_with_log_volume_eV": null, "least_direct_gap_slope_with_log_volume_eV": null, "hydrostatic_bulk_modulus_GPa": 91.7}, "ground_state": {"method": "r²SCAN", "program": "dft", "energy_above_hull_meV_per_atom": 7, "band_gap_eV": 4.88, "band_gap_with_spin_orbit_eV": 4.85, "magnetic_order": "none"}, "notes_on_the_results": {"notes": ["With 2% less and more volume (steps of 0.02 in ln V), and the shape and atoms relaxed, the pressure changes by +1.93 and −1.74 GPa, which is a bulk modulus of 91.7 GPa. Each 1% of volume changes a by 0.22% and c by 0.57%.", "The r²SCAN gap changes by +10 meV when squeezed and by −23 meV when stretched. Those make no single slope. The squeezed side alone gives a dE/d ln V of −0.48 eV and the stretched side −1.16, and neither counts as a result.", "The least direct gap changes by +22 meV when squeezed and by −34 meV when stretched. Those make no single slope. The squeezed side alone gives a dE/d ln V of −1.10 eV and the stretched side −1.70, and neither counts as a result.", "The remaining notes are on the crystal's structure and ground state.", "The crystal lies 7 meV per atom above another structure of this formula, one from Alexandria in space group P2_1/c."]}, "run_times": {"this_property": ["r²SCAN relaxation in a fixed cell, 5 runs (30 atoms, 147 k-points): from 17 s (4 steps) to 28 s (5 steps) on 16 vCPUs (AMD EPYC), summing to 99 s.", "r²SCAN single point with band energies, 3 runs (30 atoms, 32 k-points, bands at 25 k-points): 9 to 13 s each on 16 vCPUs (AMD EPYC), summing to 34 s.", "Together these used 35 vCPU-minutes."]}}